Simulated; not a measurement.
{"formula": "ZrCrFe", "space_group": "Amm2", "property": "band gap", "method": {"name": "HSE06, without phonons or spin–orbit coupling", "program": "dft", "known_error": "In our tests HSE06 closed several narrow gaps, of up to 0.3 eV, and an optical one of 0.75 eV. A zero can also be false where the real crystal has a lower symmetry."}, "notes": ["The remaining notes are on the crystal's structure and ground state.", "r²SCAN puts the magnetic metals Cr, Fe and Co too low in energy beside many of their compounds, so one that has been made can seem unstable, most of all where that element is among its competing phases.", "A non-collinear magnetic order, of which none was calculated, may be lower.", "r²SCAN can give a metal moments that are too large, or that the real one lacks, and can choose the wrong order."], "caution": "The crystal's structure or ground state is in some doubt; see the notes after the results.", "structure": {"cell": {"a": 8.407, "b": 5.024, "c": 8.805}, "sites": [["Zr", "4c", 0.1907, 0, 0], ["Zr", "4c", 0.3176, 0, 0.3329], ["Cr", "4c", 0.2508, 0, 0.6637], ["Cr", "4d", 0, 0.2456, 0.2527], ["Fe", "2a", 0, 0, 0.4996], ["Fe", "2b", 0.5, 0, 0.8344], ["Fe", "4e", 0.5, 0.2466, 0.0811]], "relaxed_in": "r²SCAN", "starting_structure": "a calculated one from the Alexandria database"}, "values": {"band_gap_eV": 0.0}, "ground_state": {"method": "r²SCAN", "program": "dft", "energy_above_hull_meV_per_atom": 119, "band_gap_eV": 0.0, "magnetic_order": "ferrimagnetic", "kind_of_order_is_decided_in_this_method": false}, "notes_on_the_results": {"notes": ["Neither spin has a gap at the Fermi level in HSE06.", "The remaining notes are on the crystal's structure and ground state.", "The magnetic order is undecided, since the lowest states are too close to rank with confidence.", "In its magnetic order, a distortion strains the crystal by up to 2.1% and shifts atoms by up to 0.06 Å, which is averaged out in the structure that is given."]}, "run_times": {"this_property": ["HSE06 single point with band energies (12 atoms, 96 k-points, bands at 8 k-points, spin-polarised): 5.8 min on 16 vCPUs (Intel Xeon).", "HSE06 single point (12 atoms, 96 k-points, spin-polarised): 3.7 min on 16 vCPUs (Intel Xeon).", "Together these used 2.5 vCPU-hours."]}}